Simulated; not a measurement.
{"formula": "ZnInON", "space_group": "Pmc2_1", "property": "relaxed structure and formation energy", "method": {"name": "r²SCAN", "program": "dft", "known_error": "On compounds other than oxides and halides in our tests, it missed measured formation enthalpies by 0.06 eV per atom and volumes by 1.6% on average. Its competing phases and elements may have used one too. Put on one zero, their energies agreed within 0.13 meV per atom in nine of ten, but about one magnetic run in fifty ended in another state."}, "notes": ["A learned potential took the relaxation's first steps, and DFT finished it. No distortion of lower symmetry was looked for, except any that an order of spins or orbitals brings, so the crystal may be unstable against one.", "The hull is built from a list of measured and predicted phases of these elements, in the same method. Most of those were relaxed by a learned potential and then loosely by DFT, which in a few left the potential's cell as it was.", "Our list of phases has no other structure of this formula, so none was compared.", "The gap of an oxide of Zn, Cd, In or tetravalent Sn in r²SCAN is often half the real one."], "caution": "Some of these results are doubtful; see the notes after them.", "values": {"formation_energy_eV_per_atom": -0.81, "energy_above_hull_meV_per_atom": 58, "cohesive_energy_eV_per_atom": 3.68, "band_gap_eV": 0.47, "gap_is_direct": false, "least_direct_gap_eV": 0.49, "density_g_per_cm3": 6.31, "volume_Å3_per_atom": 13.82, "magnetic_order": "none", "dimensions_of_bonding": 3, "is_polar": true, "nearest_neighbours_Å": {"Zn–N": 1.97, "In–N": 2.09, "Zn–O": 2.11}, "neighbours": {"Zn": "2 N at 1.97 and 1.98 Å and 2 O at 2.11 Å [ZnN₂O₂ tetrahedron, angles 107 to 114°]", "In": "2 N at 2.09 Å and 2 O at 2.15 Å [InN₂O₂ tetrahedron, angles 104 to 113°]", "O": "2 Zn at 2.11 Å and 2 In at 2.15 Å", "N": "2 Zn at 1.97 and 1.98 Å and 2 In at 2.09 Å"}, "shortest_distances_of_other_pairs_Å": {"Zn–In": 3.24, "Zn–Zn": 3.26, "In–In": 3.46}, "lowest_mixture_of_other_formulas": [{"formula": "InN", "space_group": "P6_3mc", "share_of_atoms": 0.5, "formation_energy_eV_per_atom": -0.1, "structure_is_from": "the Materials Project"}, {"formula": "ZnO", "space_group": "P6_3mc", "share_of_atoms": 0.5, "formation_energy_eV_per_atom": -1.636, "structure_is_from": "the Materials Project"}], "energy_above_that_mixture_meV_per_atom": 58}, "structure": {"cell": {"a": 3.48, "b": 5.803, "c": 5.474}, "sites": [["Zn", "2a", 0, 0.1532, 0], ["In", "2b", 0.5, 0.3176, 0.4899], ["O", "2b", 0.5, 0.3267, 0.8824], ["N", "2a", 0, 0.1616, 0.3601]], "relaxed_in": "r²SCAN", "before_relaxation": {"source": "a calculated one from the Open Quantum Materials Database", "space_group": "Pmc2_1", "cell": {"a": 3.472, "b": 5.844, "c": 5.507}, "sites": [["Zn", "2a", 0, 0.1513, 0], ["In", "2b", 0.5, 0.3201, 0.4882], ["O", "2b", 0.5, 0.3256, 0.8803], ["N", "2a", 0, 0.1619, 0.3589]]}}, "notes_on_the_results": {"notes": ["With a gap as narrow as this crystal's, r²SCAN can put the wrong valley lowest, as it does in Ge.", "Through its 2 O and 2 N, Zn shares corners with 4 Zn (Zn–N/O–Zn 111°) and 8 In. Through its 2 O and 2 N, In shares corners with 8 Zn and 4 In (In–O/N–In 107 to 113°).", "The formation energy is relative to hcp Zn, tetragonal In, O₂ molecules and N₂ molecules.", "No moments survive from a start with parallel spins.", "The band gap is indirect, from a point near k = (0, 0.05, 0) to Γ. At their nearest, the two edges' k-points lie 0.05 Å⁻¹ apart. The least direct gap lies at Γ. Here k is in the reciprocal axes of the conventional cell."]}, "run_times": {"relaxation_and_ground_state": ["The learned potential PET-MAD, first guess at the structure, which DFT may not use (8 atoms): 10 s on 4 vCPUs (Intel Xeon).", "r²SCAN single point, 3 runs (8 atoms): from 14 s (90 k-points, spin-polarised) to 16 s (384 k-points) on 4 vCPUs (AMD EPYC), summing to 45 s.", "r²SCAN relaxation (8 atoms, 168 k-points, 4 steps): 13 s on 4 vCPUs (AMD EPYC).", "r²SCAN single point with band energies, 3 runs (8 atoms, 192 k-points): from 10 s (bands at 11 k-points) to 21 s (bands at 204 k-points) on 4 vCPUs (AMD EPYC), summing to 41 s.", "Together these used 7.3 vCPU-minutes."]}}